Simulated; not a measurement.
{"formula": "Ta3VGa2C2", "space_group": "P3m1", "property": "magnetic ground state among collinear orders", "method": {"name": "r²SCAN", "program": "dft", "known_error": "On metals of V to Ni other than oxides and halides in our tests, it told rightly whether a magnet has a net moment or is an antiferromagnet in 82 of 96, made strong magnets' net moments 14% too large on average, and gave moments to 13 of 22 that have no magnetic order. Its competing phases and elements may have used any of our builds. Put on one zero, their energies agreed within 0.13 meV per atom in nine of ten, but about one magnetic run in fifty ended in another state."}, "notes": ["The moments are spins alone, and a site's is that within a sphere whose radius is about 0.4 of its atom's shortest bond.", "The values with spin–orbit coupling rest on a further run, with no atom moved and the spins started along c. All the others leave it out.", "Plain r²SCAN's moments in the antiferromagnetic metals that we tested were about right where the measured ones are large, but 1 to 2 μB too high where those are about 2 μB or less. Plain r²SCAN also gives moments, small or large, to many metals that have no magnetic order."], "caution": "Some of these results are doubtful; see the notes after them.", "structure": {"cell": {"a": 3.072, "c": 13.34}, "sites": [["Ta", "1a", 0, 0, 0], ["Ta", "1a", 0, 0, 0.3259], ["Ta", "1b", "1/3", "2/3", 0.5133], ["V", "1b", "1/3", "2/3", 0.8289], ["Ga", "1a", 0, 0, 0.6772], ["Ga", "1b", "1/3", "2/3", 0.1631], ["C", "1c", "2/3", "1/3", 0.4197], ["C", "1c", "2/3", "1/3", 0.9057]], "relaxed_in": "r²SCAN", "starting_structure": "a calculated one from the Open Quantum Materials Database"}, "values": {"magnetic_order": "antiferromagnetic", "kind_of_order_is_decided_in_this_method": false, "net_moment_μB_per_formula_unit": 0.0, "site_moments_μB": {"V": [0.35, -0.35]}, "with_spin_orbit": {"sizes_of_spin_moments_μB": {"V": 0.31}}, "without_it_on_the_same_k_points": {"sizes_of_spin_moments_μB": {"V": 0.32}}, "list_of_orders": [{"order": "the ground state's order (spins opposed in 2/3 of the V–V pairs at 3.07 Å and half at 13.33 Å)", "energy_meV_per_magnetic_atom": -3.2}, {"order": "spins opposed in 2/3 of the V–V pairs at 3.07 Å and none at 13.33 Å", "energy_meV_per_magnetic_atom": -3.1}, {"order": "spins opposed in 2/3 of the V–V pairs at 3.07 Å and all at 13.33 Å", "energy_meV_per_magnetic_atom": -3.1}, {"order": "no moments", "energy_meV_per_magnetic_atom": 0}]}, "ground_state": {"method": "r²SCAN", "program": "dft", "energy_above_hull_meV_per_atom": 16}, "notes_on_the_results": {"notes": ["By their coarse meshes of k-points, the list's energies can be several meV off.", "The magnetic order is undecided, since the lowest states are too close to rank with confidence. One of them has a net moment of 0.3 μB per formula unit, and the values are for another. Spins are opposed in 2/3 of the V–V pairs at 3.07 Å. Only some starts reach its moments, and DFT often gives such a metal moments that the real one lacks, so this one's may not be real.", "This is the lowest state found from seven collinear starts. The list's distances and energies, per V, are from rougher runs with fewer k-points, on the structure relaxed from parallel spins. With the two compared states relaxed and with the full k-points, this state lies 3.5 meV per V below the state without moments."]}}